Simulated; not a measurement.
{"formula": "AcCoN3", "space_group": "C2/m", "property": "electric field gradients and quadrupole couplings", "method": {"name": "r²SCAN", "program": "dft", "known_error": "In our tests on 74 crystals, 83 quadrupole couplings of various elements lay typically 10% from the measured ones, and within 25% four times in five, though small ones can be far off."}, "notes": ["The gradients are for atoms at rest. Vzz is the tensor's principal value of largest size. A coupling is the size of eQVzz/h, for the isotope's tabulated quadrupole moment Q (Stone, IAEA, INDC(NDS)-0833, 2021). A site's number counts its element's sites in the structure's order.", "We haven't compared a gradient at Ac with measurement, so the known error doesn't cover it.", "The values leave out spin–orbit coupling."], "values": {"sites": {"Co": {"Vzz_1e21_V_per_m2": 3.88, "asymmetry": 0.17, "Vzz_axis": "at 16° to its shortest bond (to N)", "isotope": "59Co", "quadrupole_coupling_size_MHz": 39.4, "highest_NQR_line_MHz": 8.41}, "Ac": {"Vzz_1e21_V_per_m2": -22.6, "asymmetry": 0.31}, "N1": {"Vzz_1e21_V_per_m2": -4.34, "asymmetry": 0.4, "isotope": "14N", "quadrupole_coupling_size_MHz": 2.14, "highest_NQR_line_MHz": 1.82}, "N2": {"Vzz_1e21_V_per_m2": 2.94, "asymmetry": 0.74, "isotope": "14N", "quadrupole_coupling_size_MHz": 1.45, "highest_NQR_line_MHz": 1.36}, "N3": {"Vzz_1e21_V_per_m2": 1.29, "asymmetry": 0.25, "isotope": "14N", "quadrupole_coupling_size_MHz": 0.639, "highest_NQR_line_MHz": 0.519}}}, "structure": {"cell": {"a": 10.821, "b": 4.227, "c": 7.481, "beta": 101.05}, "sites": [["Co", "4i", 0.0384, 0, 0.1518], ["Ac", "4i", 0.3338, 0, 0.2091], ["N", "4i", 0.1016, 0, 0.3716], ["N", "4i", 0.1323, 0, 0.9711], ["N", "4i", 0.1505, 0, 0.5265]], "relaxed_in": "r²SCAN", "starting_structure": "a calculated one, made by putting other elements into a structure from the Materials Project or the Crystallography Open Database and relaxing it with the learned potential PET-OMat"}, "ground_state": {"method": "r²SCAN", "program": "dft", "energy_above_hull_meV_per_atom": 0, "magnetic_order": "none"}, "notes_on_the_results": {"notes": ["By Löwdin's projections, Co's d orbitals hold 7.75 electrons, and dxy + dx²−y² − (dxz + dyz)/2 − dz² is +0.57, with z along the axis of Vzz. These counts move charge from anions to cations, so they compare only between sites with like neighbours, and to about 0.03 electron. A positive imbalance makes Vzz more positive, but uneven p orbitals, which aren't counted, often outweigh it.", "The remaining notes are on the crystal's structure and ground state.", "At its size, the gap in r²SCAN is typically 20 to 40% too narrow, by our tests, and can be under half the real one."]}, "run_times": {"this_property": ["r²SCAN single point with electric field gradients (10 atoms, 240 k-points): 29 s on 4 vCPUs (Intel Xeon).", "r²SCAN single point (10 atoms, 240 k-points): 45 s on 4 vCPUs (Intel Xeon).", "Together these used 4.9 vCPU-minutes."]}}